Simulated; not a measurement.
{"formula": "C14H16CuN8O10", "space_group": "P-1", "property": "refractive index and optical absorption", "method": {"name": "r²SCAN+rVV10 by independent particles, moved to HSE06's gap, without excitons, local fields, phonons or spin–orbit coupling", "program": "dft", "known_error": "We have no test on magnets, and in our tests on 54 other crystals with direct gaps over 1.2 eV, it missed the refractive index measured below the gap by 3% on average."}, "notes": ["The onsets share the error of HSE06's gap. In our tests on nine magnetic oxides of copper, HSE06's gap was always wider than the measured one, by 1.4 eV on average.", "Coordinates of k are in the reciprocal axes of the conventional cell.", "The remaining notes are on the crystal's structure and ground state.", "r²SCAN binds monovalent Cu in oxides too weakly against divalent Cu and the metal, by about 0.1 eV for each Cu atom in our test against measurement. So it makes Cu₂O unstable against CuO and Cu, though the real one is stable.", "Without a U, the gap in r²SCAN+rVV10 of a compound with moments on an open d shell can be several times too narrow.", "r²SCAN+rVV10 can choose the wrong magnetic order, or give one to a crystal that really has none."], "caution": "Some of these results are doubtful; see the notes after them.", "values": {"refractive_index_at_long_wavelengths": 1.68, "electronic_permittivity": 2.81, "refractive_index_at_589_nm": 1.7, "refractive_index_at_589_nm_by_polarisation": {"at 24° from b": 1.52, "at 41° from a": 1.77, "at 36° from c": 1.8}, "birefringence_at_long_wavelengths": 0.263, "birefringence_at_589_nm": 0.284, "abbe_number": 39, "onset_of_direct_absorption_at_1_per_μm_eV": 4.72, "onset_above_band_gap_eV": 1.03, "onset_of_direct_absorption_at_10_per_μm_eV": 4.81, "direct_absorption_at_589_nm_per_μm": 0, "efficiency_of_an_ideal_solar_cell_0.5_μm_thick_by_direct_absorption_percent": 0.0}, "structure": {"cell": {"a": 6.864, "b": 7.335, "c": 9.742, "alpha": 71.12, "beta": 89.82, "gamma": 76.86}, "sites": [["Cu", "1a", 0, 0, 0], ["C", "2i", 0.2864, 0.669, 0.2136], ["C", "2i", 0.2794, 0.534, 0.7462], ["C", "2i", 0.3035, 0.0895, 0.6403], ["C", "2i", 0.3031, 0.6123, 0.4785], ["C", "2i", 0.3808, 0.9164, 0.8681], ["C", "2i", 0.3966, 0.5239, 0.619], ["C", "2i", 0.4044, 0.588, 0.3594], ["O", "2i", 0.035, 0.2896, 0.047], ["O", "2i", 0.1171, 0.6799, 0.7155], ["O", "2i", 0.2277, 0.8557, 0.1582], ["O", "2i", 0.2467, 0.5453, 0.1613], ["O", "2i", 0.3308, 0.4129, 0.8684], ["N", "2i", 0.1443, 0.1314, 0.7088], ["N", "2i", 0.194, 0.0203, 0.8525], ["N", "2i", 0.354, 0.1157, 0.3018], ["N", "2i", 0.4539, 0.9562, 0.7354], ["H", "2i", 0.0788, 0.639, 0.0299], ["H", "2i", 0.0498, 0.6811, 0.8082], ["H", "2i", 0.1498, 0.3362, 0.0013], ["H", "2i", 0.1483, 0.6963, 0.4612], ["H", "2i", 0.2607, 0.0501, 0.2629], ["H", "2i", 0.3177, 0.1435, 0.5243], ["H", "2i", 0.3146, 0.2663, 0.2503], ["H", "2i", 0.4636, 0.8141, 0.9677]], "relaxed_in": "r²SCAN+rVV10", "starting_structure": "a measured one from the Crystallography Open Database"}, "ground_state": {"method": "r²SCAN+rVV10", "program": "dft", "energy_above_hull_meV_per_atom": 224, "magnetic_order": "ferromagnetic", "kind_of_order_is_decided_in_this_method": false}, "notes_on_the_results": {"notes": ["Every transition is moved up by 2.27 eV, which makes the least direct gap 3.87 eV, as in HSE06. The band gap in HSE06 is 3.70 eV, and without a phonon or the flip of a spin nothing is absorbed between the two.", "The transition across r²SCAN+rVV10's least direct gap, at a point near k = (0.29, 0.49, −0.27), is forbidden or nearly so: its Kane energy 2|p|²/m is under 0.01 eV. The first transition at that point whose mean Kane energy is 1 eV or more lies 2.69 eV higher.", "Direct absorption that is under 1 per μm, but can still matter in a thick piece, begins at the least direct gap of 3.87 eV.", "Some polarisation reaches 1 per μm at 3.91 eV, but from 4.10 to 4.59 eV none does, and only at 5.97 eV do they all. The first polarisation lies at 49° from c and the last at 12° from b, 87° apart. In between, the strongest absorption falls back to 0.00 per μm, at 4.30 eV.", "Up to 11 eV, the mean ε₂, smoothed, has 7 peaks, of which the lowest in energy and the most prominent are 0.55 at 4.9 eV, 1.6 at 6.6 eV, 2.6 at 8.9 eV and 1.6 at 10.1 eV.", "The shift exceeds the gap that it corrects, so the strength of the absorption near the edge is uncertain. Where that absorption is strong, the index is uncertain too, even at long wavelengths. In a magnet one shift for all transitions is crude, and those within an ion's own shell, which colour many such crystals, are missing. Local fields would lower the index and the absorption most for light polarised perpendicular to its chains.", "A weaker band lies below the main absorption, and the onset at 1 per μm may be either's.", "The remaining notes are on the crystal's structure and ground state.", "Its volume ends 5% smaller than in the measured structure from which it began. The calculation leaves out thermal and zero-point expansion.", "The magnetic order is undecided, since the lowest states are too close to rank with confidence.", "The gap depends on the order: in r²SCAN+rVV10 and on the same k-points, another state, with opposed spins and no net moment, has a gap that is 0.15 eV wider."]}, "run_times": {"this_property": ["HSE06 single point with band energies (49 atoms, 18 k-points, bands at 9 k-points, spin-polarised): 1.7 min on 16 vCPUs (AMD EPYC).", "r²SCAN+rVV10 single point with independent-particle optics, 2 runs (49 atoms, 120 k-points, spin-polarised): 2.2 min (1 k-point for the optics, 63 empty bands) and 39 min (113 empty bands) on 16 vCPUs (AMD EPYC).", "Together these used 12 vCPU-hours."]}}